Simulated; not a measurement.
{"material": "amorphous SiO₂/largely crystalline HfO₂ with an oxide layer of 75% Gd and 25% Ge", "family": "dipole layers between amorphous silica and largely crystalline hafnia", "design": {"dopant": "Ge", "codopant": "Gd", "share": 75}, "added_cations_1e14_per_cm2": {"Gd": 5.44, "Ge": 1.81}, "method": "Learned potentials made this structure. NEP89 quenched the two films, and PET-MAD relaxed them, and then, with every mass set to 25 u, melted the middle of the stack at 5000 K, held it at 3200 K for 4.5 ps, cooled it to 1400 K in 9 ps and then to 100 K, and relaxed it. r²SCAN in VASP at 420 eV (PAW, Γ point, dipole correction) then relaxed it for up to 12 steps, towards 0.12 eV/Å. Atoms tagged 0 stayed where the potentials put them, and those tagged 2 moved as one body. A threshold shift is the vacuum step of a blank, which is the same stack with a layer of HfO₂, less this stack's. The learned potential is poor for open 4f shells, so it melted Y in place of Gd, and only the DFT relaxation tells the two apart. There Gd is trivalent, with its 4f electrons held in the core, so their levels are left out of the gap. Our DFT code has no PAW file of Eu, Gd or Yb with 4f in the core, so VASP calculated these cells. The undoped ones are our DFT code's.", "check_against_measurements": "This method missed its check: for six elements, differences between mean shifts were 0.32 V off, where 0.25 was allowed and predicting no change gives 0.44. That supports a large change's direction, and not its size. The other quantities are unchecked. Measured with Gd alone, in other stacks: about −0.35 V from a cap of unknown dose, though +0.11 V without the gate's silicon overlayer (Caraveo-Frescas et al., Applied Physics Letters, 2012). No measured shift was compared for Ge.", "limits": "There is no silicon channel, gate metal or fixed charge, and the layer was put at the interface by hand. The potentials have no explicit long-range electrostatics. PET-MAD's energies favour large dipoles more than r²SCAN's do, so it probably exaggerates differences between layers. The slab's free faces can set its gap. The melt's height is fixed by an assumed volume for each oxide, which the added thickness mostly repeats.", "note": "This is one small glass. Its step scatters from glass to glass by 0.6 to 1.2 V, depending on the layer, so only the mean of many is a prediction. A state's shares are of its weight inside VASP's PAW spheres, and another division would give other shares.", "zero_of_the_shifts": "The blank only adds HfO₂ to HfO₂, which should shift nothing, yet its vacuum step lies 0.26 ± 0.05 V from that of the stack with no layer, for an unknown cause. So the zero of these shifts is unsure by about that much, and those from the blank were mostly more negative than the measured ones.", "threshold_shift_of_all_cells_V": {"mean": -0.382, "standard_error": 0.074, "cells": 127, "mean_from_the_stack_with_no_layer": -0.122}, "r2SCAN": {"vacuum_step_hafnia_less_silica_eV": -1.702, "slab_gap_eV": 3.757, "highest_filled_state_shares": {"O": 0.93, "Si": 0.0, "Hf": 0.0, "Gd": 0.06, "Ge": 0.0}, "lowest_empty_state_shares": {"O": 0.39, "Si": 0.06, "Hf": 0.21, "Gd": 0.14, "Ge": 0.2}, "threshold_shift_V": -0.684, "largest_force_left_eV_per_angstrom": 0.642, "dopants": {"Gd": {"effective_coordination_number": 5.2, "oxygen_bond_angstrom": 2.277, "share_of_its_oxygens_on_Si": 0.56, "share_of_its_oxygens_on_Hf": 0.52}, "Ge": {"effective_coordination_number": 3.86, "oxygen_bond_angstrom": 1.757, "share_of_its_oxygens_on_Si": 0.5, "share_of_its_oxygens_on_Hf": 0.38}}, "Si_O_Si_bridges": 39, "oxygens_on_one_Si": 18, "O_O_bonds": 0}, "structure_from_the_learned_potentials": {"cell_angstrom": [10.5, 10.5, 29.0], "elements": "O Si Si Si O O O Si O O O Si Si O Si O Si Si Si O Si O O Si O O O Si Si O O O O O Si O O Si O O Si O O O O Si O O Si O O O O Si O Si O O O Si Si O O Si O O O O O O O O Hf O O Hf O O O O Hf O O Hf Hf O Hf O O O Hf O Hf O O O O O Hf O Hf O O O Hf O O Hf O O Hf Hf O O Hf O O O O Hf Hf O O O O Hf O Hf O O Hf O O O Hf O O O Hf O Hf O O Hf O Gd O O Gd O O O Gd O Ge O Ge O Gd O Gd Gd O O O", "tags": "111000111110010001101110010110011100010110000011001010110000011100100001212122111212211222111112212121112212111121222211221111222212112222221121111111111111111111111", "positions_angstrom": [[3.233, 2.073, 11.369], [3.744, 3.573, 11.133], [6.42, 7.212, 9.098], [1.159, 3.825, 5.861], [6.919, 7.622, 5.877], [6.469, 1.469, 6.098], [10.477, 4.219, 9.823], [6.802, 4.262, 10.72], [9.711, 1.103, 9.738], [7.62, 0.677, 11.208], [2.852, 7.885, 10.219], [8.874, 3.632, 6.186], [10.361, 4.846, 8.362], [0.005, 7.973, 12.709], [3.841, 4.795, 5.665], [1.033, 4.197, 7.448], [7.846, 0.888, 6.776], [8.097, 1.387, 9.831], [3.977, 9.024, 9.928], [4.77, 3.497, 5.266], [8.862, 4.927, 13.029], [9.167, 0.72, 13.54], [1.515, 3.832, 14.154], [8.081, 8.376, 6.76], [1.217, 0.791, 8.098], [7.826, 4.385, 11.94], [1.856, 8.238, 7.278], [8.983, 7.956, 13.313], [0.402, 0.094, 9.294], [8.982, 2.022, 6.48], [10.392, 9.069, 8.73], [7.344, 0.158, 18.409], [5.454, 8.256, 9.906], [3.603, 5.066, 15.199], [2.26, 1.358, 6.995], [3.602, 4.779, 7.264], [3.718, 9.927, 8.488], [7.85, 0.176, 12.782], [2.317, 4.683, 5.072], [7.429, 2.942, 9.897], [2.139, 0.177, 16.487], [7.567, 8.204, 8.32], [1.594, 2.268, 5.846], [10.159, 4.002, 5.235], [4.715, 6.122, 5.343], [6.066, 3.047, 6.149], [1.172, 6.059, 15.69], [3.888, 10.087, 11.169], [0.318, 7.854, 7.754], [0.245, 6.421, 8.528], [1.436, 0.006, 10.54], [8.157, 9.908, 6.219], [2.03, 0.377, 13.094], [4.162, 3.597, 8.206], [0.368, 2.324, 11.884], [2.077, 5.245, 14.572], [7.372, 3.883, 5.625], [3.384, 2.216, 7.807], [7.768, 0.681, 8.361], [3.17, 9.232, 7.112], [5.41, 7.195, 6.353], [3.805, 4.092, 9.629], [6.786, 5.784, 9.956], [2.599, 0.526, 11.598], [5.585, 6.609, 7.868], [2.811, 0.039, 6.219], [5.324, 3.914, 11.484], [9.612, 7.793, 6.633], [8.996, 4.578, 7.509], [4.389, 8.449, 6.421], [5.712, 3.369, 7.721], [8.363, 6.447, 13.381], [4.373, 0.134, 23.499], [1.997, 5.361, 20.31], [5.846, 0.135, 22.114], [3.465, 0.16, 19.783], [3.081, 8.892, 23.871], [8.366, 7.133, 21.92], [4.463, 8.712, 19.718], [7.255, 8.895, 20.251], [0.644, 1.962, 18.407], [8.369, 3.634, 21.921], [1.138, 1.443, 16.264], [4.373, 3.634, 23.502], [6.957, 5.387, 22.405], [4.868, 0.143, 18.152], [8.153, 7.384, 16.487], [5.84, 7.136, 22.112], [0.274, 1.884, 23.922], [0.274, 8.886, 23.924], [6.077, 1.823, 18.51], [9.552, 7.776, 17.848], [8.662, 3.648, 19.803], [7.28, 1.885, 20.252], [7.116, 3.7, 18.451], [3.12, 0.135, 21.913], [5.521, 8.883, 23.927], [1.665, 7.141, 18.37], [9.625, 3.634, 23.502], [4.494, 3.964, 17.936], [1.707, 5.389, 22.4], [6.538, 8.768, 16.498], [9.673, 5.445, 19.582], [7.284, 5.413, 20.347], [1.71, 1.886, 22.398], [0.589, 7.138, 22.109], [6.217, 5.344, 16.447], [6.96, 1.884, 22.407], [1.981, 1.86, 20.167], [9.822, 1.995, 20.043], [6.095, 9.019, 18.526], [8.643, 7.186, 19.856], [5.845, 3.636, 22.115], [8.881, 5.592, 16.545], [1.71, 8.887, 22.397], [0.594, 0.136, 22.108], [0.272, 5.386, 23.924], [5.519, 5.386, 23.928], [2.246, 6.518, 13.493], [3.159, 3.704, 19.739], [9.623, 7.135, 23.501], [8.371, 0.128, 21.921], [4.497, 5.387, 20.109], [7.112, 7.102, 18.414], [6.404, 1.988, 16.501], [8.738, 0.184, 19.866], [3.118, 3.637, 21.918], [9.628, 0.132, 23.501], [8.332, 5.387, 23.875], [8.334, 1.887, 23.876], [0.701, 8.94, 18.556], [3.078, 5.391, 23.871], [4.482, 2.015, 19.8], [9.643, 3.262, 17.807], [6.959, 8.885, 22.405], [3.114, 7.144, 21.915], [0.593, 3.637, 22.109], [3.082, 1.888, 23.87], [4.37, 7.137, 23.5], [5.522, 1.884, 23.927], [3.151, 7.022, 19.738], [2.003, 8.984, 20.199], [8.332, 8.884, 23.878], [5.985, 5.385, 18.801], [9.819, 8.841, 20.12], [5.659, 0.165, 15.534], [1.282, 9.27, 16.435], [3.492, 0.086, 15.685], [0.369, 5.369, 17.691], [2.2, 0.209, 18.179], [10.335, 5.2, 12.255], [8.927, 3.895, 14.25], [0.507, 1.805, 13.953], [1.787, 3.67, 18.229], [0.679, 3.871, 11.4], [9.263, 8.209, 14.945], [4.462, 5.253, 16.647], [7.998, 9.003, 12.644], [7.888, 3.693, 16.19], [2.38, 4.544, 11.515], [1.052, 8.022, 14.709], [1.529, 6.847, 11.46], [4.358, 6.607, 17.841], [6.514, 0.411, 13.654], [10.096, 0.163, 18.327]]}, "structure_after_r2SCAN": {"cell_angstrom": [10.5, 10.5, 29.0], "elements": "O Si Si Si O O O Si O O O Si Si O Si O Si Si Si O Si O O Si O O O Si Si O O O O O Si O O Si O O Si O O O O Si O O Si O O O O Si O Si O O O Si Si O O Si O O O O O O O O Hf O O Hf O O O O Hf O O Hf Hf O Hf O O O Hf O Hf O O O O O Hf O Hf O O O Hf O O Hf O O Hf Hf O O Hf O O O O Hf Hf O O O O Hf O Hf O O Hf O O O Hf O O O Hf O Hf O O Hf O Gd O O Gd O O O Gd O Ge O Ge O Gd O Gd Gd O O O", "tags": "111000111110010001101110010110011100010110000011001010110000011100100001212122111212211222111112212121112212111121222211221111222212112222221121111111111111111111111", "positions_angstrom": [[3.357, 2.041, 11.512], [3.874, 3.535, 11.194], [6.432, 7.226, 9.092], [1.159, 3.825, 5.861], [6.919, 7.622, 5.877], [6.469, 1.469, 6.098], [10.525, 4.132, 9.779], [6.899, 4.329, 10.741], [9.752, 1.146, 9.717], [7.685, 0.798, 11.185], [2.935, 7.857, 10.028], [8.874, 3.632, 6.186], [10.361, 4.846, 8.362], [0.287, 8.182, 12.523], [3.841, 4.795, 5.665], [1.033, 4.197, 7.448], [7.846, 0.888, 6.776], [8.145, 1.451, 9.792], [4.024, 9.033, 9.892], [4.77, 3.497, 5.266], [9.085, 5.164, 12.906], [9.265, 1.05, 13.517], [1.658, 4.426, 14.226], [8.081, 8.376, 6.76], [1.217, 0.791, 8.098], [7.938, 4.575, 11.95], [1.856, 8.238, 7.278], [9.325, 8.202, 13.23], [0.417, 0.097, 9.297], [8.982, 2.022, 6.48], [10.392, 9.069, 8.73], [7.799, 0.904, 18.328], [5.509, 8.299, 9.905], [3.922, 5.449, 15.159], [2.26, 1.358, 6.995], [3.602, 4.779, 7.264], [3.718, 9.927, 8.488], [8.005, 0.373, 12.749], [2.317, 4.683, 5.072], [7.536, 3.031, 9.896], [2.468, 0.811, 16.365], [7.567, 8.204, 8.32], [1.594, 2.268, 5.846], [10.159, 4.002, 5.235], [4.715, 6.122, 5.343], [6.066, 3.047, 6.149], [1.651, 6.816, 15.585], [3.87, 10.039, 11.174], [0.318, 7.854, 7.754], [0.245, 6.421, 8.528], [1.454, 0.059, 10.555], [8.157, 9.908, 6.219], [2.048, 0.238, 13.142], [4.162, 3.597, 8.206], [0.673, 2.399, 11.924], [2.396, 5.8, 14.541], [7.372, 3.883, 5.625], [3.384, 2.216, 7.807], [7.768, 0.681, 8.361], [3.17, 9.232, 7.112], [5.41, 7.195, 6.353], [3.899, 3.989, 9.67], [6.815, 5.823, 9.959], [2.62, 0.518, 11.638], [5.585, 6.609, 7.868], [2.811, 0.039, 6.219], [5.448, 3.922, 11.525], [9.612, 7.793, 6.633], [8.996, 4.578, 7.509], [4.389, 8.449, 6.421], [5.712, 3.369, 7.721], [8.694, 6.69, 13.313], [4.889, 0.862, 23.38], [2.487, 6.06, 20.197], [6.361, 0.863, 21.995], [3.903, 0.849, 19.658], [3.596, 9.619, 23.752], [8.881, 7.861, 21.801], [4.926, 9.377, 19.552], [7.741, 9.62, 20.152], [1.103, 2.672, 18.322], [8.884, 4.362, 21.802], [1.472, 2.09, 16.184], [4.889, 4.362, 23.383], [7.473, 6.115, 22.287], [5.324, 0.859, 18.073], [8.622, 8.086, 16.423], [6.356, 7.863, 21.993], [0.79, 2.612, 23.803], [0.789, 9.613, 23.806], [6.504, 2.557, 18.456], [9.987, 8.477, 17.778], [9.141, 4.374, 19.705], [7.764, 2.613, 20.16], [7.569, 4.408, 18.397], [3.635, 0.863, 21.794], [6.037, 9.611, 23.808], [2.103, 7.871, 18.311], [10.141, 4.362, 23.383], [4.973, 4.538, 17.903], [2.222, 6.117, 22.281], [7.012, 9.46, 16.458], [10.13, 6.168, 19.471], [7.752, 6.142, 20.232], [2.226, 2.614, 22.28], [1.105, 7.865, 21.99], [6.589, 5.96, 16.39], [7.476, 2.612, 22.288], [2.454, 2.543, 20.049], [10.3, 2.722, 19.952], [6.584, 9.75, 18.455], [9.107, 7.894, 19.75], [6.361, 4.363, 21.996], [9.29, 6.28, 16.47], [2.225, 9.615, 22.279], [1.11, 0.864, 21.99], [0.787, 6.114, 23.806], [6.034, 6.114, 23.809], [2.67, 6.935, 13.338], [3.638, 4.39, 19.645], [10.139, 7.863, 23.383], [8.887, 0.856, 21.802], [4.979, 6.086, 20.0], [7.534, 7.81, 18.334], [6.797, 2.688, 16.446], [9.213, 0.912, 19.762], [3.633, 4.365, 21.799], [10.144, 0.86, 23.382], [8.847, 6.115, 23.756], [8.85, 2.615, 23.758], [1.144, 9.636, 18.464], [3.593, 6.118, 23.752], [4.943, 2.688, 19.761], [10.094, 3.967, 17.732], [7.474, 9.613, 22.286], [3.629, 7.872, 21.797], [1.108, 4.365, 21.99], [3.597, 2.615, 23.752], [4.886, 7.864, 23.381], [6.037, 2.612, 23.809], [3.617, 7.711, 19.618], [2.481, 9.728, 20.1], [8.847, 9.612, 23.759], [6.44, 6.092, 18.68], [10.285, 9.55, 20.021], [5.994, 0.82, 15.541], [1.592, 9.92, 16.298], [3.81, 0.74, 15.542], [0.864, 6.08, 17.547], [2.635, 0.863, 18.044], [10.5, 5.325, 12.063], [9.276, 4.142, 14.143], [0.446, 2.36, 14.071], [2.269, 4.348, 18.136], [0.843, 3.933, 11.311], [9.699, 8.624, 14.784], [4.833, 5.782, 16.561], [8.278, 9.228, 12.614], [8.284, 4.361, 16.17], [2.543, 4.556, 11.532], [1.595, 8.84, 14.329], [1.698, 6.854, 11.388], [4.695, 7.166, 17.715], [6.64, 0.587, 13.565], [10.561, 0.88, 18.258]]}, "run_times": ["melt and quench of 2 cells with the learned potential PET-MAD, 64 runs (165 atoms): 3,140 to 6,475 s each on 4 vCPUs (AMD EPYC, Intel Xeon).", "r²SCAN relaxation in VASP, 128 runs (165 atoms): 1,196 to 7,557 s each on 16 vCPUs (AMD EPYC, Intel Xeon).", "HSE06 single point in VASP, 4 runs (165 atoms): 1,632 to 2,377 s each on 16 vCPUs (AMD EPYC)."]}